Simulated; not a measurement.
{"material": "amorphous As₁₉Ge₁₁S₅₀.₄Se₁₉.₆", "family": "chalcogenide glasses", "design": {"Ge": 11, "As": 19, "Sb": 0, "Si": 0, "Ga": 0, "chalcogens": {"S": 72, "Se": 28}}, "nominal_atomic_percent": {"As": 19, "Ge": 11, "S": 50.4, "Se": 19.6}, "method": "A learned potential (a NEP fitted to r²SCAN-D3) cooled 16 melts of about 400 atoms from 1400 K at 0.5 K/ps in LAMMPS. The melts were cooled under 0.1 GPa, which was then released. The densities and neighbours are the potential's, at 300 K, over the 16 that stayed amorphous. The mean coordination counts an atom's neighbours, which lie within 1.18 times the sum of the covalent radii. The neighbours are counted in the same way. The rest are means over small cells, which the potential quenched faster. r²SCAN-D3 in the DFT code relaxed the atoms without spin, in a cell whose volume the potential had set, and HSE06 was run on the result. A gap lies between a cell's highest filled and lowest empty levels at Γ. The gap without tail states leaves about four orbitals per hundred atoms out of each band. The formation energy is from the elements' crystals, with no correction. The quench is many orders of magnitude faster than any real melt's, and the glass has no hydrogen or pores, so a deposited film may be denser or lighter. This composition may crystallise or unmix when it is really melted. In tests r²SCAN-D3 lowered the potential's resting cells by 20 to 75 meV/atom, so the potential's structures are approximate.", "check_against_measurements": {"summary": "This method's density was compared with 44 bulk chalcogenide glasses. It was 5% low on average and 12% low at worst, and a change between any two was off by 4.4% (root mean square). Between like glasses of one series it did no better than keeping the volume of an atom constant. The error follows the composition, for a reason that is unchecked. Ge–As–Se glasses with at most 25% Ge and at least 60% Se were 6 to 10% too light and GeS₂ 12%, while selenides with 33 to 40% Ge were within 2%, glasses with Ga within about 3%, and tellurides 0 to 5% too light. The number density is the same quantity over the known mean mass, so it has the same errors. No deposited film was compared, and nor was any gap, formation energy or coordination number.", "properties": {"density": {"bar": "met", "least_change_taken_as_resolved": "13%"}, "number density": {"bar": "met", "least_change_taken_as_resolved": "13%"}}}, "density_g_per_cm3": {"mean": 3.022, "standard_error": 0.011}, "atoms_per_nm3": {"mean": 33.793, "standard_error": 0.123}, "mean_coordination": {"mean": 2.411, "standard_error": 0.002}, "formation_energy_ev_per_atom": {"mean": -0.105, "standard_error": 0.004}, "r2scan_gap_ev": {"mean": 1.569, "standard_error": 0.093}, "r2scan_gap_without_tail_states_ev": {"mean": 2.142, "standard_error": 0.059}, "hse06_gap_ev": {"mean": 2.221, "standard_error": 0.086}, "hse06_gap_without_tail_states_ev": {"mean": 2.789, "standard_error": 0.059}, "each_glass_density_g_per_cm3": [3.002, 3.022, 3.12, 2.981, 2.995, 3.052, 2.992, 3.028, 3.036, 3.106, 3.011, 3.008, 3.013, 3.054, 2.974, 2.964], "neighbours": {"As": {"As": {"number": 0.016, "distance_angstrom": 2.596}, "Ge": {"number": 0.001, "distance_angstrom": 2.488}, "S": {"number": 2.105, "distance_angstrom": 2.29}, "Se": {"number": 0.889, "distance_angstrom": 2.435}}, "Ge": {"As": {"number": 0.001, "distance_angstrom": 2.488}, "Ge": {"number": 0.014, "distance_angstrom": 2.821}, "S": {"number": 3.149, "distance_angstrom": 2.244}, "Se": {"number": 0.849, "distance_angstrom": 2.373}}, "S": {"As": {"number": 0.794, "distance_angstrom": 2.29}, "Ge": {"number": 0.687, "distance_angstrom": 2.244}, "S": {"number": 0.337, "distance_angstrom": 2.055}, "Se": {"number": 0.178, "distance_angstrom": 2.217}}, "Se": {"As": {"number": 0.862, "distance_angstrom": 2.435}, "Ge": {"number": 0.477, "distance_angstrom": 2.373}, "S": {"number": 0.458, "distance_angstrom": 2.217}, "Se": {"number": 0.199, "distance_angstrom": 2.363}}}, "small_cells": {"asked": 6, "relaxed": 6, "with_hse06": 6, "whose_relaxation_ended_early": 0, "with_crystalline_order": 0}, "run_times": ["a learned potential's quench at 0.5 K/ps in LAMMPS, 4 melts to a run, 4 runs (399 to 401 atoms): 4,960 to 7,932 s each on 4 vCPUs (AMD EPYC).", "a learned potential's quench of 6 small cells in LAMMPS (82 atoms): 282 s on 4 vCPUs (AMD EPYC).", "r²SCAN-D3 relaxation, 6 runs (79 to 83 atoms): 92 to 300 s each on 16 vCPUs (AMD EPYC, Intel Xeon).", "r²SCAN-D3 single point, 6 runs (79 to 83 atoms): 6 to 16 s each on 16 vCPUs (AMD EPYC, Intel Xeon).", "HSE06 single point, 6 runs (79 to 83 atoms): 23 to 53 s each on 16 vCPUs (AMD EPYC, Intel Xeon)."]}